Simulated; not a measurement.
{"formula": "Zr2WPt", "space_group": "P4/mmm", "property": "relaxed structure and formation energy", "method": {"name": "r²SCAN", "program": "our DFT code", "known_error": "On alloys and other crystals with few anions or none in our tests, it missed measured formation enthalpies by 0.05 eV per atom and volumes by 1.5% on average. Its competing phases and elements may have used any of our builds. Put on one zero, their energies agreed within 0.13 meV per atom in nine of ten, but about one magnetic run in fifty ended in another state."}, "notes": ["A learned potential took the relaxation's first steps, and DFT finished it. No distortion of lower symmetry was looked for, except any that an order of spins or orbitals brings, so the crystal may be unstable against one.", "The values with spin–orbit coupling rest on a further run, with no atom moved. All the others leave it out. In our tests on six compounds, our DFT code and VASP differed by 0.01 eV per atom on average in the coupling's effect on the formation energy.", "The hull is built from a list of measured and predicted phases of these elements, in the same method. Most of those were relaxed by a learned potential and then loosely by DFT, which in a few left the potential's cell as it was.", "In our tests the cohesive energies of 22 transition metals missed by 0.4 eV per atom on average, and a compound carries its elements' errors in proportion.", "The states at the Fermi level are averaged over about 0.1 eV.", "The formation energy is relative to ω-Zr (lower in r²SCAN than its usual form), bcc W and fcc Pt.", "Our list of phases has no other structure of this formula, so none was compared."], "values": {"formation_energy_eV_per_atom": -0.512, "energy_above_hull_meV_per_atom": 149, "cohesive_energy_eV_per_atom": 6.77, "band_gap_eV": 0.0, "states_at_fermi_level_per_eV_per_atom": 0.61, "unenhanced_sommerfeld_coefficient_mJ_per_K2_per_mol_of_atoms": 1.43, "density_g_per_cm3": 12.56, "volume_Å3_per_atom": 18.56, "magnetic_order": "none", "formation_energy_with_spin_orbit_eV_per_atom": -0.49, "band_gap_with_spin_orbit_eV": 0.0, "states_at_fermi_level_with_spin_orbit_per_eV_per_atom": 0.63, "dimensions_of_bonding": 3, "is_polar": false, "nearest_neighbours_Å": {"Zr–W": 2.87, "Zr–Pt": 2.91}, "neighbours": {"Zr": "4 W at 2.87 Å, 4 Pt at 2.91 Å and 6 Zr (1 at 3.22, 1 at 3.34 and 4 at 3.36 Å)", "W": "8 Zr at 2.87 Å, 2 Pt at 3.28 Å and 4 W at 3.36 Å", "Pt": "8 Zr at 2.91 Å, 2 W at 3.28 Å and 4 Pt at 3.36 Å"}, "lowest_mixture_of_other_formulas": [{"formula": "Zr2Pt", "space_group": "I4/mcm", "share_of_atoms": 0.375, "formation_energy_eV_per_atom": -0.825, "structure_is_by_analogy": true}, {"formula": "ZrW2", "space_group": "Fd-3m", "share_of_atoms": 0.375, "formation_energy_eV_per_atom": -0.135, "structure_is_from": "the Materials Project"}, {"formula": "ZrPt", "space_group": "Cmcm", "share_of_atoms": 0.25, "formation_energy_eV_per_atom": -1.207, "structure_is_from": "the Materials Project"}], "energy_above_that_mixture_meV_per_atom": 149}, "structure": {"cell": {"a": 3.364, "c": 6.561}, "sites": [["Zr", "2g", 0, 0, 0.2457], ["W", "1c", 0.5, 0.5, 0], ["Pt", "1d", 0.5, 0.5, 0.5]], "relaxed_in": "r²SCAN", "before_relaxation": {"source": "a guess, made by putting other elements into a known structure and scaling its cell", "space_group": "P4/mmm", "cell": {"a": 3.376, "c": 6.672}, "sites": [["Zr", "2g", 0, 0, 0.24], ["W", "1c", 0.5, 0.5, 0], ["Pt", "1d", 0.5, 0.5, 0.5]]}}, "notes_on_the_results": {"notes": ["No lower state came from starting with parallel or opposed spins."]}, "run_times": {"relaxation_and_ground_state": ["The learned potential PET-MAD, first guess at the structure, which DFT may not use (4 atoms): 10 s on 4 vCPUs (AMD EPYC).", "Our DFT code, r²SCAN single point, 17 runs: from 5 s (4 atoms, 432 k-points, light settings) to 20 s (8 atoms, 256 k-points, spin-polarised, light settings) on 4 vCPUs (AMD EPYC), summing to 3.0 min.", "Our DFT code, r²SCAN relaxation (4 atoms, 486 k-points, 5 steps): 12 s on 4 vCPUs (AMD EPYC).", "Our DFT code, r²SCAN relaxation (4 atoms, 2,744 k-points, 5 steps): 11 s on 16 vCPUs (AMD EPYC).", "Our DFT code, r²SCAN single point with band energies (4 atoms, 576 k-points, bands at 269 k-points): 11 s on 4 vCPUs (AMD EPYC).", "Our DFT code, r²SCAN single point with density of states (4 atoms, 1,728 k-points): 16 s on 4 vCPUs (AMD EPYC).", "Our DFT code, r²SCAN+SOC single point with density of states (4 atoms, 1,728 k-points): 13 s on 16 vCPUs (AMD EPYC).", "Together these used 21 vCPU-minutes."]}}